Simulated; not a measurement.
{"formula": "Na3VOS3", "space_group": "Cmc2_1", "property": "infrared spectrum", "method": {"name": "r²SCAN, from the harmonic vibrations at Γ and the Born charges", "program": "dft", "known_error": "In our tests of r²SCAN on 200 measured infrared and Raman lines of 41 crystals, half of the frequencies were within 1.6% and nine in ten within 7%, soft ones worst, but no intensity was compared with a measurement."}, "notes": ["By symmetry, the optical modes are 10A2, seen in Raman spectra alone; and 13A1 + 9B1 + 13B2, seen in both Raman and infrared spectra.", "Only a few kinds of bond are examined in naming a mode's motion, so it may also stretch others.", "The lines are at their harmonic, transverse frequencies. Stability away from Γ wasn't calculated. Intensities are areas, averaged over directions and for a mole of the formula as it's written. A relative one has the largest as 100, and is null where symmetry forbids the line. Brackets give the direction of the field that is absorbed. Only the main shares of the kinetic energy are given.", "The remaining notes are on the crystal's structure and ground state.", "In our tests on thirteen oxides of pentavalent V, the gap in r²SCAN was from 13% narrower than the measured one to 30% wider, and more often wider."], "caution": "Some of these results are doubtful; see the notes after them.", "structure": {"cell": {"a": 9.652, "b": 11.871, "c": 5.87}, "sites": [["Na", "4a", 0, 0.1186, 0], ["Na", "8b", 0.2065, 0.3794, 0.02], ["V", "4a", 0, 0.2965, 0.419], ["O", "4a", 0, 0.3014, 0.1374], ["S", "4a", 0, 0.1187, 0.5158], ["S", "8b", 0.1895, 0.376, 0.5344]], "relaxed_in": "r²SCAN", "starting_structure": "a measured one from the Crystallography Open Database"}, "values": {"infrared_active_lines": 35, "strongest_line_cm-1": 888, "its_intensity_km_per_mol": 534, "total_intensity_km_per_mol": 2332, "highest_polar_longitudinal_frequency_cm-1": 917, "lines": [{"frequency_cm-1": 50, "symmetry": "A2", "relative_intensity": null, "raman_active": true, "kinetic_energy": "Na 52%, S 47%"}, {"frequency_cm-1": 66, "symmetry": "A1 (∥ c)", "relative_intensity": 0, "raman_active": true, "kinetic_energy": "S 51%, Na 43%"}, {"frequency_cm-1": 71, "symmetry": "A2", "relative_intensity": null, "raman_active": true, "kinetic_energy": "S 51%, Na 42%"}, {"frequency_cm-1": 79, "symmetry": "B1 (∥ a)", "relative_intensity": 1, "raman_active": true, "kinetic_energy": "Na 57%, S 43%"}, {"frequency_cm-1": 86, "symmetry": "B2 (∥ b)", "relative_intensity": 0, "raman_active": true, "kinetic_energy": "S 40%, Na 27%, V 25%"}, {"frequency_cm-1": 92, "symmetry": "B1 (∥ a)", "relative_intensity": 5, "raman_active": true, "kinetic_energy": "Na 50%, S 47%"}, {"frequency_cm-1": 93, "symmetry": "B2 (∥ b)", "relative_intensity": 3, "raman_active": true, "kinetic_energy": "Na 48%, S 47%"}, {"frequency_cm-1": 109, "symmetry": "A2", "relative_intensity": null, "raman_active": true, "kinetic_energy": "Na 40%, V 25%, S 25%"}, {"frequency_cm-1": 110, "symmetry": "A1 (∥ c)", "relative_intensity": 0, "raman_active": true, "kinetic_energy": "S 37%, V 30%, Na 21%"}, {"frequency_cm-1": 116, "symmetry": "A2", "relative_intensity": null, "raman_active": true, "kinetic_energy": "Na 79%, S 20%"}, {"frequency_cm-1": 120, "symmetry": "B1 (∥ a)", "relative_intensity": 23, "raman_active": true, "kinetic_energy": "Na 75%, S 22%"}, {"frequency_cm-1": 120, "symmetry": "B2 (∥ b)", "relative_intensity": 20, "raman_active": true, "kinetic_energy": "Na 82%"}, {"frequency_cm-1": 127, "symmetry": "A1 (∥ c)", "relative_intensity": 0, "raman_active": true, "kinetic_energy": "Na 88%"}, {"frequency_cm-1": 144, "symmetry": "B1 (∥ a)", "relative_intensity": 12, "raman_active": true, "kinetic_energy": "Na 58%, S 41%"}, {"frequency_cm-1": 153, "symmetry": "A2", "relative_intensity": null, "raman_active": true, "kinetic_energy": "Na 49%, S 41%"}, {"frequency_cm-1": 156, "symmetry": "A1 (∥ c)", "relative_intensity": 25, "raman_active": true, "kinetic_energy": "Na 74%"}, {"frequency_cm-1": 161, "symmetry": "B2 (∥ b)", "relative_intensity": 5, "raman_active": true, "kinetic_energy": "Na 50%, S 40%"}, {"frequency_cm-1": 163, "symmetry": "A2", "relative_intensity": null, "raman_active": true, "kinetic_energy": "Na 60%, S 37%"}, {"frequency_cm-1": 163, "symmetry": "A1 (∥ c)", "relative_intensity": 0, "raman_active": true, "kinetic_energy": "Na 50%, S 42%"}, {"frequency_cm-1": 166, "symmetry": "B1 (∥ a)", "relative_intensity": 0, "raman_active": true, "kinetic_energy": "Na 50%, S 42%"}, {"frequency_cm-1": 170, "symmetry": "B2 (∥ b)", "relative_intensity": 0, "raman_active": true, "kinetic_energy": "Na 71%, S 19%"}, {"frequency_cm-1": 172, "symmetry": "B2 (∥ b)", "relative_intensity": 6, "raman_active": true, "kinetic_energy": "S 68%, Na 31%"}, {"frequency_cm-1": 176, "symmetry": "A2", "relative_intensity": null, "raman_active": true, "kinetic_energy": "S 64%, Na 32%"}, {"frequency_cm-1": 179, "symmetry": "A1 (∥ c)", "relative_intensity": 0, "raman_active": true, "kinetic_energy": "S 67%, Na 31%"}, {"frequency_cm-1": 200, "symmetry": "A1 (∥ c)", "relative_intensity": 2, "raman_active": true, "kinetic_energy": "Na 62%, S 30%"}, {"frequency_cm-1": 206, "symmetry": "B2 (∥ b)", "relative_intensity": 7, "raman_active": true, "kinetic_energy": "Na 53%, S 31%"}, {"frequency_cm-1": 210, "symmetry": "B1 (∥ a)", "relative_intensity": 3, "raman_active": true, "kinetic_energy": "S 45%, Na 37%, V 18%"}, {"frequency_cm-1": 213, "symmetry": "A1 (∥ c)", "relative_intensity": 16, "raman_active": true, "kinetic_energy": "Na 45%, S 45%"}, {"frequency_cm-1": 221, "symmetry": "B1 (∥ a)", "relative_intensity": 12, "raman_active": true, "kinetic_energy": "S 62%, Na 36%"}, {"frequency_cm-1": 227, "symmetry": "B2 (∥ b)", "relative_intensity": 0, "raman_active": true, "kinetic_energy": "Na 45%, S 26%, V 21%"}, {"frequency_cm-1": 230, "symmetry": "B2 (∥ b)", "relative_intensity": 4, "raman_active": true, "kinetic_energy": "Na 53%, S 38%"}, {"frequency_cm-1": 234, "symmetry": "A2", "relative_intensity": null, "raman_active": true, "kinetic_energy": "S 59%, Na 35%"}, {"frequency_cm-1": 237, "symmetry": "A1 (∥ c)", "relative_intensity": 7, "raman_active": true, "kinetic_energy": "Na 46%, S 26%, V 20%"}, {"frequency_cm-1": 327, "symmetry": "B2 (∥ b)", "relative_intensity": 0, "raman_active": true, "kinetic_energy": "O 73%, S 19%", "motion": "turns VO groups"}, {"frequency_cm-1": 333, "symmetry": "A1 (∥ c)", "relative_intensity": 0, "raman_active": true, "kinetic_energy": "O 73%, S 18%", "motion": "turns VO groups"}, {"frequency_cm-1": 349, "symmetry": "A2", "relative_intensity": null, "raman_active": true, "kinetic_energy": "O 74%, S 17%", "motion": "turns VO groups"}, {"frequency_cm-1": 354, "symmetry": "B1 (∥ a)", "relative_intensity": 1, "raman_active": true, "kinetic_energy": "O 76%, S 16%", "motion": "turns VO groups"}, {"frequency_cm-1": 435, "symmetry": "A1 (∥ c)", "relative_intensity": 3, "raman_active": true, "kinetic_energy": "S 83%", "motion": "stretches V–S"}, {"frequency_cm-1": 436, "symmetry": "B2 (∥ b)", "relative_intensity": 6, "raman_active": true, "kinetic_energy": "S 80%", "motion": "stretches V–S"}, {"frequency_cm-1": 475, "symmetry": "B2 (∥ b)", "relative_intensity": 89, "raman_active": true, "kinetic_energy": "V 53%, S 42%", "motion": "stretches V–S"}, {"frequency_cm-1": 476, "symmetry": "A1 (∥ c)", "relative_intensity": 0, "raman_active": true, "kinetic_energy": "V 53%, S 43%", "motion": "stretches V–S"}, {"frequency_cm-1": 495, "symmetry": "A2", "relative_intensity": null, "raman_active": true, "kinetic_energy": "V 56%, S 38%", "motion": "stretches V–S"}, {"frequency_cm-1": 503, "symmetry": "B1 (∥ a)", "relative_intensity": 84, "raman_active": true, "kinetic_energy": "V 55%, S 41%", "motion": "stretches V–S"}, {"frequency_cm-1": 888, "symmetry": "A1 (∥ c)", "relative_intensity": 100, "raman_active": true, "kinetic_energy": "O 75%, V 25%", "motion": "stretches V–O"}, {"frequency_cm-1": 894, "symmetry": "B2 (∥ b)", "relative_intensity": 0, "raman_active": true, "kinetic_energy": "O 75%, V 25%", "motion": "stretches V–O"}]}, "ground_state": {"method": "r²SCAN", "program": "dft", "energy_above_hull_meV_per_atom": 0, "magnetic_order": "none"}, "notes_on_the_results": {"notes": ["The second strongest line, at 475 cm⁻¹, is 89% as strong as the strongest, so a small error could make them change places.", "The Born charges, as means over directions and each element's atoms, are 1.18 for Na, 2.42 for V, −1.39 for O and −1.52 for S. A line's dipole needn't follow from the mean Born charges, since their principal values run from 0.71 to 1.50 for Na, from −2.83 to −0.59 for O and from −3.02 to −0.80 for S."]}, "run_times": {"this_property": ["r²SCAN DFPT Γ-point phonons, permittivity and Born charges with their ground state (16 atoms, 48 k-points, further k-points of its own for the field's response): 50 s on 16 vCPUs (AMD EPYC)."]}}